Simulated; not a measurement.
{"formula": "SrLaRh2Al4", "space_group": "Amm2", "property": "Bader charges", "method": {"name": "r²SCAN, with Bader's analysis of the density", "program": "our DFT code", "known_error": "In our tests on over 100 crystals, our DFT code's and VASP's mean charges of an element differed by 0.01 e in the median, and by about 0.3 e at most, in perchlorates, where our DFT code's match a calculation with all the electrons."}, "notes": ["Sites are numbered by element in the order of the structure's list, and are given only where an element's atoms differ by 0.05 e or more.", "A Bader charge is not an oxidation state: in a salt it's usually smaller, and in an alloy it also counts how the atoms share the space.", "Our own script averages the atoms' charges, and gives any maximum of the density on a bond between two like atoms of a non-metal or metalloid to those atoms.", "Electrons between the atoms, as in an electride, count as an atom's unless the density has a maximum there."], "values": {"mean_charges_e": {"Sr": 1.31, "La": 1.38, "Rh": -3.39, "Al": 1.02}, "charges_of_unlike_sites_e": {"Rh1": -3.43, "Rh2": -3.36, "Al1": 0.97, "Al2": 1.07}, "mean_basin_volumes_Å3": {"Sr": 19.1, "La": 24.3, "Rh": 33.7, "Al": 14.6}}, "structure": {"cell": {"a": 7.329, "b": 4.234, "c": 10.918}, "sites": [["Sr", "2a", 0, 0, 0], ["La", "2b", 0.5, 0, 0.0992], ["Rh", "2a", 0, 0, 0.2679], ["Rh", "2b", 0.5, 0, 0.8396], ["Al", "4c", 0.1898, 0, 0.7281], ["Al", "4c", 0.3089, 0, 0.3726]], "relaxed_in": "r²SCAN", "starting_structure": "a calculated one from the Open Quantum Materials Database"}, "ground_state": {"method": "r²SCAN", "program": "our DFT code", "energy_above_hull_meV_per_atom": 40, "magnetic_order": "none"}, "run_times": {"this_property": ["Our DFT code, r²SCAN single point with Bader charges (8 atoms, 540 k-points): 27 s on 4 vCPUs (AMD EPYC)."]}}